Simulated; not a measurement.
{"formula": "ZnInGeAs3", "space_group": "Cm", "property": "surface energy and work function", "of": {"face": "(0 0 1)", "terminations": ["half a plane of Zn, with As at 1.20 Å beneath it as cut", "half a plane of Zn, with As at 0.63 Å beneath it as cut"]}, "method": {"name": "r²SCAN+rVV10 on a slab", "program": "dft", "known_error": "In our r²SCAN tests, work functions were 0.2 eV too low on average and up to 0.7 (37 faces of 16 crystals), and five elements' mean surface energies within 21% of measurement; compounds' are untested."}, "notes": ["The surface stress is rough: in our test on one face of a metal, it went from 0.8 to 1.9 N/m with the mesh and the thickness.", "The cut leaves half of one plane on each side, and a face that ends in a whole plane can have very different values.", "The cut breaks 7.2 Zn–As (2.42 to 2.47 Å) and 3.6 In–As (2.65 Å) bonds per nm², for the two new faces together.", "The slab's two sides differ, so its energy and stress are their means, and any pair of numbers is in the order of the terminations.", "The slab is bare and stoichiometric. A learned potential (PET-OMat) chose its cut and starting positions, from which r²SCAN+rVV10 relaxed it, with its middle held. A reconstruction may have been missed, and no other thickness was tried."], "caution": "The crystal's structure or ground state is in some doubt; see the notes after the results.", "structure": {"cell": {"a": 13.531, "b": 4.082, "c": 5.804, "beta": 115.29}, "sites": [["Zn", "2a", 0, 0, 0], ["In", "2a", 0.3321, 0, 0.3172], ["Ge", "2a", 0.662, 0, 0.6373], ["As", "2a", 0.1545, 0, 0.8793], ["As", "2a", 0.5065, 0, 0.229], ["As", "2a", 0.8328, 0, 0.5982]], "relaxed_in": "r²SCAN+rVV10", "starting_structure": "a calculated one from the Alexandria database", "slab": {"atoms": 36, "thickness_A": 15.7, "surface_cell": {"a": 7.07, "b": 8.16, "gamma": 106.8}}}, "values": {"mean_surface_energy_J_per_m2": 1.02, "work_function_eV": [4.06, 5.06], "mean_tensile_surface_stress_averaged_over_directions_N_per_m": 0.6, "outer_atoms_move_out_from_slab_middle_A": [{"Zn": -0.94}, {"Zn": -0.92}]}, "ground_state": {"method": "r²SCAN+rVV10", "program": "dft", "energy_above_hull_meV_per_atom": 26, "magnetic_order": "none"}, "notes_on_the_results": {"notes": ["Another cut of this face gives 0.99 J/m², as the mean of its two sides.", "The remaining notes are on the crystal's structure and ground state.", "The ground state's bands, in r²SCAN+rVV10, touch or overlap only slightly, and that functional can close a real gap."]}, "run_times": {"this_property": ["The learned potential PET-OMat, first guess at the structure, which DFT may not use (6 atoms): 10 s on 4 vCPUs (AMD EPYC).", "The learned potential PET-OMat, screening and relaxations of candidate slabs, 4 runs (at most 112 atoms): from 34 s (1 face) to 2.5 min (15 faces) on 16 vCPUs (Intel Xeon), summing to 4.9 min.", "r²SCAN+rVV10 relaxation in a fixed cell (18 atoms, 63 k-points, cell with vacuum, 5 steps): 3.8 min on 4 vCPUs (Intel Xeon Platinum 8259CL).", "r²SCAN+rVV10 relaxation in a fixed cell, 4 runs (36 atoms, 30 k-points, cell with vacuum): from 1.8 min (6 steps) to 4.2 min (9 steps) on 16 vCPUs (AMD EPYC), summing to 11 min.", "r²SCAN+rVV10 single point, 7 runs: from 47 s (12 atoms, 728 k-points) to 2.8 min (36 atoms, 56 k-points, cell with vacuum) on 16 vCPUs (AMD EPYC), summing to 12 min.", "r²SCAN+rVV10 single point (6 atoms, 1,540 k-points): 2.7 min on 4 vCPUs (Intel Xeon Platinum 8259CL).", "r²SCAN+rVV10 single point with band energies, 2 runs (36 atoms, 56 k-points, bands at 20 k-points, cell with vacuum): 3.3 to 3.6 min each on 16 vCPUs (AMD EPYC).", "Together these used 9.9 vCPU-hours.", "These runs were for 5 cuts of its faces together."]}}